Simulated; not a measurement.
{"formula": "RbBaAlTe3", "space_group": "Cmcm", "property": "orbital make-up of the electronic states", "method": {"name": "r²SCAN+rVV10, with Löwdin's projections of the states", "program": "our DFT code", "known_error": "In our tests on 61 crystals, our DFT code and VASP agreed within 0.05 eV on a centre and 1 point on a share nine times in ten, but another choice of orbitals often changes a share by 10 to 60% of itself, and typically moves a centre by 0.1 eV, or by 0.3 for an early metal's d and 0.7 for a metal's p."}, "notes": ["Our DFT code projects the states on free atoms' orbitals, made orthogonal by Löwdin's method, and our own script averages over energy, so counts and shares are approximate.", "A shell's centre is the mean energy of the middle 80% of its filled states, over all its element's atoms, and its marks are the means around their 10% and 90% points. Its count includes its share of the bonds, so a formally empty shell has one too.", "Energies are from the valence-band top, and states are counted down to −17 eV. A shell may have gaps between its marks, so its centre is a mean and needn't be a level. Weight in a distant band can pull a mark far out, and the centre too.", "The shares of the highest filled and the lowest empty state are means over any states that are degenerate with them. Those within 0.3 eV can differ, since a flatter band nearby can outweigh that state.", "The rest of the states lies in shells that aren't named, such as most elements' outer s, or in no orbital, as between the atoms. At the lowest empty state it is so large that the named shells are a poor description. Most metals' empty p shells aren't projected on, so their neighbours' counts and shares take in part of that weight.", "The empty d shell of Ba is projected on for the shares, and not for the counts.", "The d shell of Ba is wide enough to take in part of the neighbours' states, so its weight in the filled states can be too high.", "These states are calculated without spin–orbit coupling, which would split Ba 5p, Rb 4p and Te 5p.", "The remaining notes are on the crystal's structure and ground state.", "The gap in r²SCAN+rVV10 is typically 20 to 30% too narrow, by our tests."], "values": {"filled_shells": {"Rb 4p": {"electrons_per_atom": 6.0, "centre_eV": -11.03, "lower_mark_eV": -11.2, "upper_mark_eV": -10.6}, "Ba 5p": {"electrons_per_atom": 6.0, "centre_eV": -12.93, "lower_mark_eV": -13.1, "upper_mark_eV": -12.1}, "Al 3p": {"electrons_per_atom": 1.9, "centre_eV": null, "lower_mark_eV": null, "upper_mark_eV": -1.8}, "Te 5s": {"electrons_per_atom": 1.8, "centre_eV": -10.17, "lower_mark_eV": -11.3, "upper_mark_eV": -7.8}, "Te 5p": {"electrons_per_atom": 4.9, "centre_eV": -1.56, "lower_mark_eV": -3.5, "upper_mark_eV": -0.6}}, "shares_within_0.3_eV_of_the_valence_band_top_percent": {"Te 5p": 94, "Ba 5d": 2, "Al 3p": 1, "the rest": 3}, "shares_within_0.3_eV_of_the_conduction_band_bottom_percent": {"Al 3p": 26, "Te 5p": 19, "Te 5s": 9, "Ba 5d": 9, "the rest": 38}, "shares_of_the_highest_filled_state_percent": {"Te 5p": 97, "the rest": 3}, "shares_of_the_lowest_empty_state_percent": {"Al 3p": 21, "Te 5p": 14, "Te 5s": 11, "Ba 5d": 11, "the rest": 43}}, "structure": {"cell": {"a": 4.592, "b": 15.695, "c": 13.455}, "sites": [["Rb", "4c", 0, 0.2648, 0.25], ["Ba", "4a", 0, 0, 0], ["Al", "4c", 0, 0.5558, 0.25], ["Te", "4c", 0, 0.9505, 0.25], ["Te", "8f", 0, 0.3552, 0.589]], "relaxed_in": "r²SCAN+rVV10", "starting_structure": "a calculated one from the Open Quantum Materials Database"}, "ground_state": {"method": "r²SCAN+rVV10", "program": "our DFT code", "energy_above_hull_meV_per_atom": 76, "magnetic_order": "none"}, "notes_on_the_results": {"notes": ["Part of Al 3p lies far down, among the s bands, which pull its lower mark down to −10.6 eV, and can pull its centre too, which comes out at −4.38 eV, so neither is given as a value.", "The highest energy at which Rb 4p holds most of the states is −10.79 eV, with no empty range between that and the next filled states. The highest energy at which Ba 5p holds most of the states is −12.74 eV, and the next band begins 1.25 eV above that."]}, "run_times": {"this_property": ["Our DFT code, r²SCAN+rVV10 single point with density of states, 2 runs (12 atoms, 108 k-points, 845-point k-mesh for the density of states): 36 to 53 s each on 16 vCPUs.", "Of these, the runs added for the analysis of the shells (methods run: r²SCAN+rVV10) used 9.6 vCPU-minutes.", "Of these, the runs added for the analysis of the band edges (methods run: r²SCAN+rVV10) used 14 vCPU-minutes.", "A calculation may also rest on runs that weren't added for it."]}}